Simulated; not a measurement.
{"material": "amorphous Si₄₉Al₂₅B₁₄Ti₁₂ oxide", "family": "silicate glasses and oxynitrides", "design": {"base": "Si", "second": "Al", "second_percent": 25, "third": "Ti", "third_percent": 12, "fourth": "B", "fourth_percent": 14, "nitrogen": 0}, "nominal_atomic_percent": {"Al": 8.91, "B": 4.99, "O": 64.35, "Si": 17.47, "Ti": 4.28}, "method": "One cell of this glass, which learned potentials quenched from the melt and DFT then relaxed. One cell's values scatter about the glass's. Springs kept the hot anions from pairing. So fast a quench leaves more disorder than a real glass has, and the composition may really crystallise or unmix. VASP then calculated the cells in r²SCAN+rVV10 at one k-point, without spin. A cell counts as relaxed if no force is over 0.15 eV/Å. A learned potential proposes how the ions follow a strain or a field, and directions in which it slides are pinned. That can leave one cell's modulus a fifth too high. The moduli are Voigt's averages, an upper bound. Neighbours are counted within 1.32 times the cation's usual distance to its three nearest anions, and their means are over the cations. The mean bond length averages each kind of bond's median. The formation energy is from the elements' crystals and molecules, whose runs had their own cutoff and k-meshes, with no correction. The electrons' responses are plain r²SCAN's. The spectrum is of independent electrons on a finer mesh, with the empty bands raised by HSE06's shift. Tauc's line is fitted where α is 30,000 to 100,000 per cm, and no gap is given where it ends well below the cells' lowest transitions. The index is at 633 nm, from ε∞ in a finite field, with that spectrum's dispersion.", "check_against_measurements": {"summary": "Against measurements on dense films and bulk glasses of oxides and oxynitrides, this method's mean error, and its root-mean-square error in a change, were: density 1% low and 5% (45 cases); Young's modulus 18% low and 21% (29 cases); index 1% high and 3% (34 cases); dielectric constant κ 3% low and 37% (76 cases); Tauc gap 13% low and 23% (31 cases, and 1 with no value). Over amorphous materials of all sorts, they were 1% high and 2% for 50 bond lengths, and 1% high and 13% for 53 coordination numbers. No formation energy or thermal conductivity was compared.", "properties": {"density": {"bar": "met", "least_change_taken_as_resolved": "12%"}, "Young's modulus": {"bar": "missed, with an error in a change of 21% (23% among films), against a bar of 11% and 64% for predicting no change", "least_change_taken_as_resolved": "26%"}, "refractive index": {"bar": "missed, with an error in a change of 4.1% among films, against a bar of 3.5% and 19% for predicting no change", "least_change_taken_as_resolved": "7%"}, "dielectric constant κ": {"bar": "missed, with an error in a change of 37% (45% among films), against a bar of 15% and 90% for predicting no change", "least_change_taken_as_resolved": "57%"}, "Tauc gap": {"bar": "missed, with an error in a change of 23%, against a bar of 9% and 39% for predicting no change", "least_change_taken_as_resolved": "26%"}, "mean bond length": {"bar": "missed, with an error in a change of 2.7% among films, against a bar of 2% and 22% for predicting no change", "least_change_taken_as_resolved": "4%"}, "mean coordination number": {"bar": "missed, with an error in a change of 13% (15% among films), against a bar of 10% and 69% for predicting no change", "least_change_taken_as_resolved": "17%"}}}, "atoms_in_the_cell": {"Al": 9, "B": 5, "O": 65, "Si": 18, "Ti": 4}, "density_g_per_cm3": 2.54, "youngs_modulus_gpa": 63.462, "mean_coordination": 4.028, "mean_bond_length_angstrom": 1.677, "formation_energy_ev_per_atom": -2.976, "static_dielectric_constant": 5.929, "refractive_index": 1.596, "tauc_gap_ev": 4.189, "bulk_modulus_gpa": 40.571, "shear_modulus_gpa": 25.604, "electronic_dielectric_constant": 2.5, "hse06_gap_between_levels_at_gamma_ev": 4.587, "failures": [], "structure_from_the_learned_potential": {"cubic_cell_side_angstrom": 10.991, "positions_angstrom": {"Al": [[0.483, 3.697, 7.209], [2.251, 7.636, 2.166], [4.881, 7.52, 7.216], [9.07, 10.725, 1.057], [6.237, 7.246, 10.294], [3.304, 3.374, 6.902], [8.867, 9.684, 3.866], [6.348, 0.024, 2.944], [8.304, 5.754, 3.478]], "B": [[2.692, 10.41, 5.734], [4.092, 2.669, 4.5], [4.855, 10.215, 8.554], [9.375, 8.741, 7.431], [6.021, 6.592, 2.208]], "O": [[10.101, 10.676, 4.5], [6.618, 6.983, 6.997], [0.62, 4.643, 0.896], [7.663, 6.764, 9.463], [4.875, 9.115, 7.812], [2.983, 4.367, 2.052], [8.019, 2.949, 9.593], [6.012, 0.02, 8.589], [2.509, 5.84, 9.223], [3.239, 7.014, 6.895], [1.255, 0.094, 8.93], [1.86, 2.508, 7.705], [9.198, 7.342, 7.324], [10.428, 9.262, 6.767], [3.846, 10.156, 5.098], [3.994, 2.307, 5.784], [10.295, 3.086, 8.334], [4.226, 4.183, 10.444], [10.7, 0.242, 1.375], [8.077, 0.475, 10.693], [7.493, 4.291, 3.075], [6.219, 6.708, 0.914], [2.761, 0.192, 6.856], [5.341, 3.595, 1.699], [7.02, 6.968, 3.139], [6.404, 8.994, 10.313], [1.498, 9.899, 5.306], [10.517, 3.815, 5.689], [4.903, 0.13, 1.998], [2.05, 4.487, 6.312], [0.468, 6.817, 5.49], [9.939, 5.231, 3.84], [1.435, 6.268, 2.826], [6.82, 1.648, 3.484], [0.409, 6.826, 10.309], [4.295, 4.341, 7.897], [8.262, 6.32, 5.184], [9.381, 9.061, 0.603], [8.107, 2.427, 1.284], [3.674, 1.866, 3.492], [0.218, 0.809, 6.603], [0.718, 8.773, 1.904], [9.605, 4.871, 10.207], [1.936, 10.137, 0.161], [9.854, 6.55, 1.302], [8.045, 10.534, 2.505], [4.504, 3.961, 4.222], [0.867, 3.611, 3.323], [2.089, 8.481, 9.176], [3.421, 8.394, 3.163], [2.172, 0.151, 2.411], [8.557, 9.446, 8.245], [5.917, 9.437, 3.717], [5.899, 2.073, 10.726], [0.1, 5.475, 7.53], [3.467, 1.929, 0.798], [9.474, 8.202, 3.174], [3.805, 10.583, 9.356], [7.944, 9.107, 5.268], [8.419, 4.935, 7.778], [2.748, 7.303, 0.515], [5.045, 7.818, 5.322], [4.979, 6.563, 9.174], [4.898, 6.042, 2.752], [9.363, 2.588, 3.568]], "Si": [[1.452, 4.757, 2.302], [4.45, 4.499, 2.704], [1.073, 10.423, 1.476], [0.012, 10.408, 5.763], [7.888, 6.485, 7.937], [3.561, 0.985, 2.15], [10.077, 8.12, 1.698], [2.306, 10.044, 9.613], [10.615, 5.672, 0.144], [7.851, 2.729, 2.898], [7.503, 2.07, 10.826], [10.427, 3.682, 4.055], [1.988, 7.139, 10.112], [4.044, 5.203, 9.21], [4.678, 2.931, 0.375], [1.506, 0.914, 7.575], [9.125, 3.953, 8.959], [4.452, 8.946, 4.231]], "Ti": [[10.035, 5.863, 5.904], [1.701, 6.221, 6.753], [6.936, 7.718, 5.021], [7.33, 10.147, 9.414]]}}, "structure_relaxed_by_dft": {"cubic_cell_side_angstrom": 10.996, "positions_angstrom": {"Al": [[0.49, 3.703, 7.214], [2.243, 7.643, 2.171], [4.887, 7.517, 7.221], [9.066, 10.73, 1.063], [6.247, 7.261, 10.297], [3.312, 3.381, 6.905], [8.866, 9.696, 3.879], [6.345, 0.01, 2.942], [8.282, 5.734, 3.505]], "B": [[2.708, 10.415, 5.728], [4.099, 2.668, 4.504], [4.862, 10.213, 8.55], [9.383, 8.741, 7.426], [6.028, 6.603, 2.202]], "O": [[10.102, 10.687, 4.505], [6.618, 6.972, 7.001], [0.618, 4.656, 0.893], [7.67, 6.769, 9.469], [4.878, 9.113, 7.803], [2.978, 4.371, 2.054], [8.028, 2.945, 9.61], [6.023, 0.018, 8.57], [2.515, 5.846, 9.227], [3.247, 7.009, 6.9], [1.27, 0.096, 8.928], [1.869, 2.515, 7.701], [9.202, 7.336, 7.32], [10.442, 9.255, 6.76], [3.865, 10.161, 5.092], [4.007, 2.311, 5.792], [10.31, 3.093, 8.342], [4.229, 4.187, 10.446], [10.696, 0.244, 1.384], [8.077, 0.475, 10.71], [7.468, 4.28, 3.104], [6.226, 6.721, 0.908], [2.773, 0.195, 6.853], [5.341, 3.609, 1.697], [7.032, 6.965, 3.139], [6.406, 9.011, 10.293], [1.508, 9.904, 5.305], [10.528, 3.828, 5.694], [4.906, 0.118, 1.987], [2.053, 4.489, 6.308], [0.468, 6.811, 5.484], [9.926, 5.231, 3.843], [1.43, 6.274, 2.837], [6.804, 1.631, 3.492], [0.405, 6.829, 10.29], [4.299, 4.356, 7.895], [8.254, 6.32, 5.197], [9.387, 9.071, 0.603], [8.094, 2.43, 1.298], [3.69, 1.858, 3.495], [0.229, 0.806, 6.601], [0.721, 8.778, 1.902], [9.6, 4.877, 10.217], [1.933, 10.154, 0.165], [9.868, 6.565, 1.303], [8.043, 10.536, 2.511], [4.496, 3.968, 4.22], [0.855, 3.618, 3.322], [2.097, 8.491, 9.185], [3.419, 8.394, 3.164], [2.174, 0.15, 2.419], [8.564, 9.442, 8.243], [5.926, 9.426, 3.707], [5.898, 2.072, 10.732], [0.107, 5.48, 7.533], [3.468, 1.931, 0.802], [9.489, 8.228, 3.184], [3.819, 10.575, 9.371], [7.942, 9.105, 5.276], [8.426, 4.931, 7.787], [2.733, 7.3, 0.52], [5.048, 7.815, 5.325], [4.986, 6.574, 9.184], [4.901, 6.053, 2.748], [9.352, 2.588, 3.58]], "Si": [[1.446, 4.764, 2.301], [4.446, 4.512, 2.703], [1.071, 10.435, 1.483], [0.019, 10.407, 5.76], [7.892, 6.483, 7.942], [3.566, 0.981, 2.153], [10.085, 8.133, 1.704], [2.313, 10.053, 9.624], [10.615, 5.687, 0.139], [7.835, 2.721, 2.914], [7.502, 2.065, 10.84], [10.422, 3.681, 4.061], [1.986, 7.145, 10.113], [4.051, 5.213, 9.214], [4.677, 2.935, 0.376], [1.517, 0.917, 7.573], [9.131, 3.952, 8.97], [4.458, 8.942, 4.228]], "Ti": [[10.039, 5.87, 5.908], [1.707, 6.219, 6.755], [6.937, 7.715, 5.024], [7.342, 10.166, 9.403]]}}, "run_times": ["melt and quench on the learned potential PET-MAD-S 1.6 (with VASP's single points, to correct its pressure), 6 runs (98 to 101 atoms): 5,877 to 10,572 s each on 4 vCPUs (AMD EPYC).", "r²SCAN+rVV10 relaxation in VASP, 6 runs (98 to 101 atoms): 360 to 773 s each on 16 vCPUs (AMD EPYC, Intel Xeon).", "r²SCAN response to a field in VASP, 4 runs (98 to 101 atoms): 875 to 1,583 s each on 16 vCPUs (AMD EPYC, Intel Xeon).", "r²SCAN response to a field in VASP (again, by damped steps, as the Born charges had missed their sum rule), 2 runs (98 to 101 atoms): 1,061 to 3,151 s each on 16 vCPUs (AMD EPYC, Intel Xeon).", "r²SCAN+rVV10 force constants in VASP, 4 runs (98 to 101 atoms): 492 to 804 s each on 16 vCPUs (AMD EPYC, Intel Xeon).", "r²SCAN+rVV10 elastic constants in VASP, 6 runs (98 to 101 atoms): 888 to 1,480 s each on 16 vCPUs (AMD EPYC, Intel Xeon).", "HSE06 levels in VASP, 4 runs (98 to 101 atoms): 158 to 290 s each on 16 vCPUs (AMD EPYC, Intel Xeon).", "r²SCAN optical spectrum in VASP, 4 runs (98 to 101 atoms): 523 to 1,262 s each on 16 vCPUs (AMD EPYC, Intel Xeon)."]}